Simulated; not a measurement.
{"material": "amorphous Zn₄₈Sn₂₈Si₁₈In₆ oxide", "family": "amorphous oxide semiconductors", "design": {"base": "Zn", "second": "In", "second_percent": 6, "third": "Si", "third_percent": 18, "fourth": "Sn", "fourth_percent": 28}, "nominal_atomic_percent": {"In": 2.41, "O": 59.84, "Si": 7.23, "Sn": 11.24, "Zn": 19.28}, "method": "One cell of this glass, which learned potentials quenched from the melt and DFT then relaxed. One cell's values scatter about the glass's. Springs kept the hot anions from pairing. So fast a quench leaves more disorder than a real glass has, and the composition may really crystallise or unmix. VASP then calculated the cells in r²SCAN+rVV10 at one k-point, without spin. A cell counts as relaxed if no force is over 0.15 eV/Å. A learned potential proposes how the ions follow a strain or a field, and directions in which it slides are pinned. That can leave one cell's modulus a fifth too high. The moduli are Voigt's averages, an upper bound. Neighbours are counted within 1.32 times the cation's usual distance to its three nearest anions, and their means are over the cations. The mean bond length averages each kind of bond's median. The formation energy is from the elements' crystals and molecules, whose runs had their own cutoff and k-meshes, with no correction. The electrons' responses are plain r²SCAN's. ε∞ is from our DFT code, by perturbation theory on a 3×3×3 mesh, with the cells as VASP had relaxed them. The ions' part of κ is VASP's, with Born charges from a finite field at one k-point. The spectrum is VASP's, of independent electrons on a 3×3×3 mesh, with the empty bands raised by HSE06's shift. Tauc's line is fitted where α is 30,000 to 200,000 per cm, and no gap is given where it ends well below the cells' lowest transitions. The index is at 633 nm, from our DFT code's ε∞, with that spectrum's dispersion.", "check_against_measurements": {"summary": "Against measurements on dense films and bulk glasses of oxides and oxynitrides, this method's mean error, and its root-mean-square error in a change, were: density 1% low and 5% (45 cases); Young's modulus 18% low and 21% (29 cases); index 1% high and 3% (34 cases); dielectric constant κ 3% low and 37% (76 cases); Tauc gap 13% low and 23% (31 cases, and 1 with no value). Over amorphous materials of all sorts, they were 1% high and 2% for 50 bond lengths, and 1% high and 13% for 53 coordination numbers. No formation energy or thermal conductivity was compared. Those cases had ε∞ from VASP's finite field at one k-point, so the index and κ with our DFT code's ε∞ haven't been compared with measurements.", "properties": {"density": {"bar": "met", "least_change_taken_as_resolved": "12%"}, "Young's modulus": {"bar": "missed, with an error in a change of 21% (23% among films), against a bar of 11% and 64% for predicting no change", "least_change_taken_as_resolved": "26%"}, "refractive index": {"bar": "missed, with an error in a change of 4.1% among films, against a bar of 3.5% and 19% for predicting no change", "least_change_taken_as_resolved": "7%"}, "dielectric constant κ": {"bar": "missed, with an error in a change of 37% (45% among films), against a bar of 15% and 90% for predicting no change", "least_change_taken_as_resolved": "57%"}, "mean bond length": {"bar": "missed, with an error in a change of 2.7% among films, against a bar of 2% and 22% for predicting no change", "least_change_taken_as_resolved": "4%"}, "mean coordination number": {"bar": "missed, with an error in a change of 13% (15% among films), against a bar of 10% and 69% for predicting no change", "least_change_taken_as_resolved": "17%"}}}, "atoms_in_the_cell": {"In": 2, "O": 60, "Si": 8, "Sn": 11, "Zn": 19}, "density_g_per_cm3": 5.382, "youngs_modulus_gpa": 79.364, "mean_coordination": 4.8, "mean_bond_length_angstrom": 1.978, "formation_energy_ev_per_atom": -1.958, "static_dielectric_constant": 13.091, "refractive_index": 1.974, "bulk_modulus_gpa": 73.151, "shear_modulus_gpa": 30.081, "electronic_dielectric_constant": 3.751, "hse06_gap_between_levels_at_gamma_ev": 2.725, "failures": [], "structure_from_the_learned_potential": {"cubic_cell_side_angstrom": 10.741, "positions_angstrom": {"In": [[8.931, 9.838, 5.24], [10.598, 6.443, 4.004]], "O": [[10.556, 0.37, 4.576], [2.046, 5.888, 9.997], [0.906, 10.509, 2.185], [1.848, 8.102, 5.565], [1.72, 5.398, 3.73], [4.726, 2.074, 2.893], [3.476, 9.689, 6.974], [7.216, 3.306, 9.578], [9.079, 9.61, 7.425], [0.426, 5.617, 7.32], [4.617, 4.717, 4.225], [2.92, 10.138, 9.64], [4.527, 7.637, 5.628], [7.706, 0.52, 8.989], [9.464, 5.264, 5.45], [4.334, 1.67, 10.254], [6.413, 8.722, 7.384], [4.851, 4.655, 6.87], [1.218, 2.679, 3.492], [4.357, 7.791, 10.537], [6.242, 6.183, 9.047], [8.8, 9.381, 1.653], [9.137, 1.528, 1.326], [7.24, 1.059, 3.15], [8.542, 7.184, 7.842], [0.619, 0.786, 7.497], [10.331, 10.348, 10.347], [9.217, 4.787, 10.324], [9.944, 7.914, 5.459], [4.815, 6.068, 2.113], [1.922, 1.589, 0.16], [10.109, 7.237, 0.194], [5.357, 1.516, 7.606], [9.171, 2.738, 3.454], [8.714, 5.97, 3.104], [0.324, 8.155, 2.988], [3.332, 8.357, 3.344], [9.721, 2.336, 9.16], [6.574, 5.995, 5.757], [6.63, 0.725, 0.547], [0.27, 4.458, 1.738], [3.438, 7.151, 7.772], [7.501, 8.485, 4.412], [7.144, 3.553, 2.008], [3.776, 10.648, 1.351], [0.019, 3.152, 6.233], [1.918, 8.363, 0.771], [2.341, 0.245, 4.702], [2.963, 2.476, 5.838], [2.673, 3.411, 8.719], [1.153, 8.429, 8.384], [7.801, 8.768, 9.727], [2.88, 3.918, 1.823], [5.362, 0.097, 4.893], [8.237, 0.882, 6.017], [8.867, 4.284, 7.749], [6.742, 3.481, 5.075], [5.793, 9.125, 2.378], [7.277, 6.629, 0.86], [4.978, 4.209, 0.245]], "Si": [[7.928, 8.698, 8.104], [1.519, 4.117, 2.693], [5.672, 4.63, 5.467], [3.189, 0.577, 10.71], [10.115, 4.512, 6.742], [8.759, 3.637, 9.241], [8.043, 2.238, 2.376], [3.188, 8.194, 6.449]], "Sn": [[8.356, 10.465, 10.741], [4.914, 4.006, 2.281], [5.571, 0.349, 2.222], [10.634, 1.36, 2.789], [5.473, 6.731, 7.353], [6.154, 1.68, 9.441], [1.16, 1.629, 5.746], [0.022, 8.912, 1.064], [1.659, 9.348, 3.865], [2.512, 7.837, 9.698], [5.463, 6.175, 0.15]], "Zn": [[3.893, 1.404, 4.564], [9.2, 0.94, 7.68], [0.445, 1.322, 9.76], [8.312, 4.339, 4.211], [5.542, 8.859, 4.361], [6.762, 1.53, 5.131], [1.84, 10.208, 8.0], [7.612, 7.954, 2.4], [3.499, 6.419, 3.623], [8.467, 6.816, 9.925], [10.562, 7.612, 7.3], [3.868, 8.622, 1.515], [8.483, 5.108, 1.399], [3.117, 3.453, 10.561], [5.278, 10.435, 6.905], [3.95, 2.899, 7.435], [8.211, 6.99, 5.621], [1.908, 5.013, 8.274], [0.401, 5.631, 0.219]]}}, "structure_relaxed_by_dft": {"cubic_cell_side_angstrom": 10.693, "positions_angstrom": {"In": [[8.87, 9.823, 5.178], [10.561, 6.418, 3.994]], "O": [[10.489, 0.408, 4.484], [2.079, 5.786, 9.973], [0.957, 10.441, 2.15], [1.826, 8.002, 5.521], [1.736, 5.378, 3.778], [4.729, 2.085, 2.896], [3.478, 9.557, 6.999], [7.155, 3.296, 9.522], [9.037, 9.585, 7.378], [0.437, 5.623, 7.286], [4.602, 4.674, 4.225], [2.838, 10.161, 9.664], [4.484, 7.531, 5.611], [7.609, 0.505, 8.931], [9.42, 5.264, 5.428], [4.27, 1.716, 10.28], [6.36, 8.677, 7.353], [4.84, 4.586, 6.877], [1.254, 2.658, 3.481], [4.362, 7.787, 10.43], [6.257, 6.151, 9.018], [8.792, 9.344, 1.642], [9.093, 1.51, 1.262], [7.252, 1.03, 3.147], [8.497, 7.164, 7.778], [0.622, 0.795, 7.475], [10.307, 10.312, 10.27], [9.19, 4.736, 10.304], [9.892, 7.929, 5.4], [4.841, 6.079, 2.134], [1.833, 1.646, 0.266], [10.113, 7.211, 0.095], [5.276, 1.475, 7.597], [9.176, 2.746, 3.367], [8.665, 5.966, 3.099], [0.353, 8.092, 2.94], [3.376, 8.343, 3.348], [9.649, 2.307, 9.115], [6.554, 5.938, 5.748], [6.597, 0.752, 0.572], [0.274, 4.465, 1.779], [3.392, 7.0, 7.743], [7.421, 8.461, 4.395], [7.106, 3.534, 1.999], [3.728, 10.627, 1.417], [10.684, 3.149, 6.207], [1.942, 8.272, 0.783], [2.329, 0.197, 4.752], [2.906, 2.491, 5.795], [2.567, 3.35, 8.684], [1.197, 8.377, 8.309], [7.761, 8.737, 9.689], [2.891, 3.948, 1.834], [5.301, 0.086, 4.828], [8.212, 0.913, 5.974], [8.82, 4.303, 7.73], [6.731, 3.438, 5.06], [5.79, 9.063, 2.302], [7.281, 6.606, 0.847], [4.955, 4.227, 0.234]], "Si": [[7.88, 8.681, 8.063], [1.539, 4.12, 2.718], [5.655, 4.573, 5.466], [3.113, 0.636, 0.057], [10.07, 4.519, 6.724], [8.702, 3.617, 9.201], [8.016, 2.213, 2.338], [3.142, 8.079, 6.442]], "Sn": [[8.33, 10.442, 10.682], [4.92, 4.004, 2.272], [5.552, 0.34, 2.251], [10.646, 1.369, 2.674], [5.458, 6.665, 7.333], [6.076, 1.676, 9.431], [1.109, 1.621, 5.692], [0.04, 8.866, 1.026], [1.669, 9.287, 3.839], [2.492, 7.748, 9.66], [5.461, 6.18, 0.163]], "Zn": [[3.828, 1.422, 4.514], [9.133, 0.949, 7.651], [0.498, 1.342, 9.631], [8.297, 4.296, 4.196], [5.451, 8.779, 4.303], [6.699, 1.502, 5.109], [1.868, 10.185, 7.977], [7.601, 7.915, 2.401], [3.516, 6.393, 3.665], [8.433, 6.768, 9.847], [10.502, 7.619, 7.249], [3.881, 8.591, 1.488], [8.443, 5.074, 1.409], [3.059, 3.538, 10.517], [5.248, 10.358, 6.873], [3.871, 2.843, 7.416], [8.162, 6.975, 5.573], [1.974, 5.024, 8.165], [0.392, 5.567, 0.203]]}}, "run_times": ["r²SCAN response to a field in our DFT code, 4 runs (97 to 102 atoms): 25 to 38 s each on one H100."]}